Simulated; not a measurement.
{"formula": "Sc6Ge2PS3", "space_group": "C2/m", "property": "electric field gradients and quadrupole couplings", "method": {"name": "r²SCAN", "program": "dft", "known_error": "In our tests on 74 crystals, 83 quadrupole couplings of various elements lay typically 10% from the measured ones, and within 25% four times in five, though small ones can be far off."}, "notes": ["The gradients are for atoms at rest. Vzz is the tensor's principal value of largest size. A coupling is the size of eQVzz/h, for the isotope's tabulated quadrupole moment Q (Stone, IAEA, INDC(NDS)-0833, 2021). A site's number counts its element's sites in the structure's order."], "caution": "Some of these results are doubtful; see the notes after them.", "structure": {"cell": {"a": 16.5, "b": 3.769, "c": 7.584, "beta": 103.65}, "sites": [["Sc", "4i", 0.1643, 0, 0.0839], ["Sc", "4i", 0.1657, 0, 0.5831], ["Sc", "4i", 0.4983, 0, 0.756], ["Ge", "4i", 0.3331, 0, 0.6667], ["P", "2a", 0, 0, 0], ["S", "2c", 0, 0, 0.5], ["S", "4i", 0.3345, 0, 0.1653]], "relaxed_in": "r²SCAN", "starting_structure": "a calculated one from the Alexandria database"}, "values": {"sites": {"Sc1": {"Vzz_1e21_V_per_m2": 1.11, "asymmetry": 0.17, "Vzz_axis": "along its bonds to P and S", "isotope": "45Sc", "quadrupole_coupling_size_MHz": 5.9, "highest_NQR_line_MHz": 1.26}, "Sc2": {"Vzz_1e21_V_per_m2": 0.25, "asymmetry": 0.22, "Vzz_axis": "at 61° to its shortest bond (to S)", "isotope": "45Sc", "quadrupole_coupling_size_MHz": 1.32, "highest_NQR_line_MHz": 0.282}, "Sc3": {"Vzz_1e21_V_per_m2": -1.17, "asymmetry": 0.21, "Vzz_axis": "along its bonds to Ge and S", "isotope": "45Sc", "quadrupole_coupling_size_MHz": 6.24, "highest_NQR_line_MHz": 1.33}, "Ge": {"Vzz_1e21_V_per_m2": -1.33, "asymmetry": 0.53, "isotope": "73Ge", "quadrupole_coupling_size_MHz": 6.32, "highest_NQR_line_MHz": 1.03}, "P": {"Vzz_1e21_V_per_m2": -0.35, "asymmetry": 0.97}, "S1": {"Vzz_1e21_V_per_m2": -1.16, "asymmetry": 0.17, "isotope": "33S", "quadrupole_coupling_size_MHz": 1.95, "highest_NQR_line_MHz": 0.979}, "S2": {"Vzz_1e21_V_per_m2": -1.03, "asymmetry": 0.05, "isotope": "33S", "quadrupole_coupling_size_MHz": 1.73, "highest_NQR_line_MHz": 0.866}}}, "ground_state": {"method": "r²SCAN", "program": "dft", "energy_above_hull_meV_per_atom": 11, "magnetic_order": "none"}, "notes_on_the_results": {"notes": ["At Ge, P, S1 and S2, a coarser mesh of k-points may change the gradient by up to a quarter, or by 0.04 × 10²¹ V/m² where it is small.", "Where the asymmetry is near 1, Vzz's sign and axis say little."]}, "run_times": {"this_property": ["r²SCAN single point with electric field gradients, 2 runs (12 atoms): 15 s (450 k-points) and 23 s (972 k-points) on 16 vCPUs (AMD EPYC)."]}}